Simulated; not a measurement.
{"formula": "Sc2FeRhGa4", "space_group": "Amm2", "property": "electric field gradients and quadrupole couplings", "method": {"name": "r²SCAN", "program": "dft", "known_error": "In our tests on 74 crystals, none a known magnet or with a U, 83 quadrupole couplings lay typically 10% from the measured ones, but small ones can be far off, and in four salts with nearly degenerate d orbitals Fe's Mössbauer splittings were mostly 1.6 to 3 times too large."}, "notes": ["The gradients are for atoms at rest. Vzz is the tensor's principal value of largest size. A coupling is the size of eQVzz/h, for the isotope's tabulated quadrupole moment Q (Stone, IAEA, INDC(NDS)-0833, 2021). A site's number counts its element's sites in the structure's order.", "The gradients are those of the magnetic state, whose order, uneven filling of the orbitals or slight distortion can give a site a gradient or an asymmetry that the structure's symmetry forbids. Where it makes a site's atoms differ, the largest is given. An NQR line leaves out the hyperfine field of that order, which would split it.", "The remaining notes are on the crystal's structure and ground state.", "r²SCAN puts the magnetic metals Cr, Fe and Co too low in energy beside many of their compounds, so one that has been made can seem unstable, most of all where that element is among its competing phases.", "r²SCAN can give a metal moments that are too large, or that the real one lacks, and can choose the wrong order."], "caution": "Some of these results are doubtful; see the notes after them.", "values": {"sites": {"Sc1": {"Vzz_1e21_V_per_m2": -1.29, "asymmetry": 0.81, "isotope": "45Sc", "quadrupole_coupling_size_MHz": 6.89, "highest_NQR_line_MHz": 1.37}, "Sc2": {"Vzz_1e21_V_per_m2": -2.25, "asymmetry": 0.28, "isotope": "45Sc", "quadrupole_coupling_size_MHz": 11.9, "highest_NQR_line_MHz": 2.54}, "Fe": {"Vzz_1e21_V_per_m2": 4.14, "asymmetry": 0.47}, "Rh": {"Vzz_1e21_V_per_m2": 6.24, "asymmetry": 0.25}, "Ga1": {"Vzz_1e21_V_per_m2": 3.85, "asymmetry": 0.17, "Vzz_axis": "at 86° to its shortest bond (to Ga)", "isotope": "69Ga", "quadrupole_coupling_size_MHz": 15.9, "highest_NQR_line_MHz": 8.0}, "Ga2": {"Vzz_1e21_V_per_m2": 5.17, "asymmetry": 0.22, "Vzz_axis": "at 47° to its shortest bond (to Fe)", "isotope": "69Ga", "quadrupole_coupling_size_MHz": 21.4, "highest_NQR_line_MHz": 10.8}}}, "structure": {"cell": {"a": 6.309, "b": 4.194, "c": 9.851}, "sites": [["Sc", "2a", 0, 0, 0], ["Sc", "2b", 0.5, 0, 0.1628], ["Fe", "2a", 0, 0, 0.29], ["Rh", "2b", 0.5, 0, 0.8795], ["Ga", "4c", 0.1973, 0, 0.712], ["Ga", "4c", 0.2979, 0, 0.4533]], "relaxed_in": "r²SCAN", "starting_structure": "a calculated one from the Open Quantum Materials Database"}, "ground_state": {"method": "r²SCAN", "program": "dft", "energy_above_hull_meV_per_atom": 93, "magnetic_order": "antiferromagnetic"}, "notes_on_the_results": {"notes": ["By Löwdin's projections, Ga1's p orbital along the axis of Vzz holds 0.78 electrons, and the two across it 0.88 each on average; Ga2's p orbital along the axis of Vzz holds 0.76 electrons, and the two across it 0.85 each on average. These counts move charge from anions to cations, so they compare only between sites with like neighbours, and to about 0.03 electron. In our tests an imbalance of under 0.2 electron followed the gradient poorly.", "At Sc1, Sc2, Fe and Rh, a coarser mesh of k-points may change the gradient by up to a quarter, or by 0.04 × 10²¹ V/m² where it is small.", "Where the asymmetry is near 1, Vzz's sign and axis say little.", "The remaining notes are on the crystal's structure and ground state.", "In its magnetic order, a distortion strains the crystal by up to 1.3% and shifts atoms by up to 0.07 Å, which is averaged out in the structure that is given."]}, "run_times": {"this_property": ["r²SCAN single point with electric field gradients, 2 runs (16 atoms, spin-polarised): 93 s (350 k-points) and 3.2 min (700 k-points) on 16 vCPUs (AMD EPYC).", "r²SCAN single point (16 atoms, 350 k-points, spin-polarised): 98 s on 16 vCPUs (AMD EPYC).", "Together these used 1.7 vCPU-hours."]}}